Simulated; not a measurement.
{"formula": "ScPd5Ag2", "space_group": "I4/mmm", "property": "relaxed structure and formation energy", "method": {"name": "r²SCAN", "program": "dft", "known_error": "On alloys and other crystals with few anions or none in our tests, it missed measured formation enthalpies by 0.05 eV per atom and volumes by 1.5% on average. Its competing phases and elements may have used any of our builds. Put on one zero, their energies agreed within 0.13 meV per atom in nine of ten, but about one magnetic run in fifty ended in another state."}, "notes": ["A learned potential took the relaxation's first steps, and DFT finished it. No distortion of lower symmetry was looked for, except any that an order of spins or orbitals brings, so the crystal may be unstable against one.", "The hull is built from a list of measured and predicted phases of these elements, in the same method. Most of those were relaxed by a learned potential and then loosely by DFT, which in a few left the potential's cell as it was.", "In our tests the cohesive energies of 22 transition metals missed by 0.4 eV per atom on average, and a compound carries its elements' errors in proportion.", "The states at the Fermi level are averaged over about 0.1 eV.", "A label such as Pd1 counts that element's sites, in the structure's order.", "The formation energy is relative to hcp Sc (ferromagnetic in r²SCAN, unlike the real metal; the moments lower that metal by about 40 meV per Sc atom), fcc Pd (ferromagnetic in r²SCAN, unlike the real metal; the moments lower that metal by about 10 meV per Pd atom) and fcc Ag.", "Our list of phases has no other structure of this formula, so none was compared."], "structure": {"cell": {"a": 4.027, "c": 15.673}, "sites": [["Sc", "2a", 0, 0, 0], ["Pd", "2b", 0, 0, 0.5], ["Pd", "8g", 0, 0.5, 0.1224], ["Ag", "4e", 0, 0, 0.2505]], "relaxed_in": "r²SCAN", "before_relaxation": {"source": "a calculated one from the Alexandria database", "space_group": "I4/mmm", "cell": {"a": 4.049, "c": 15.97}, "sites": [["Sc", "2a", 0, 0, 0], ["Pd", "2b", 0, 0, 0.5], ["Pd", "8g", 0, 0.5, 0.122], ["Ag", "4e", 0, 0, 0.2506]]}}, "values": {"formation_energy_eV_per_atom": -0.473, "energy_above_hull_meV_per_atom": 0, "cohesive_energy_eV_per_atom": 4.26, "band_gap_eV": 0.0, "states_at_fermi_level_per_eV_per_atom": 0.39, "unenhanced_sommerfeld_coefficient_mJ_per_K2_per_mol_of_atoms": 0.92, "density_g_per_cm3": 10.36, "volume_Å3_per_atom": 15.89, "magnetic_order": "none", "dimensions_of_bonding": 3, "is_polar": false, "nearest_neighbours_Å": {"Pd–Pd": 2.78, "Sc–Pd": 2.78, "Pd–Ag": 2.83}, "neighbours": {"Sc": "12 Pd (8 at 2.78 and 4 at 2.85 Å) [cuboctahedron]", "Pd1": "8 Pd at 2.78 Å and 4 Sc at 2.85 Å [cuboctahedron]", "Pd2": "2 Sc at 2.78 Å, 6 Pd (2 at 2.78 and 4 at 2.85 Å) and 4 Ag (2 at 2.83 and 2 at 2.84 Å) [cuboctahedron]", "Ag": "8 Pd (4 at 2.83 and 4 at 2.84 Å) and 4 Ag at 2.85 Å [cuboctahedron]"}, "shortest_distances_of_other_pairs_Å": {"Sc–Ag": 3.93}, "lowest_mixture_of_other_formulas": [{"formula": "ScPd5", "space_group": "Cmmm", "share_of_atoms": 0.5, "formation_energy_eV_per_atom": -0.607, "structure_is_from": "OQMD"}, {"formula": "PdAg3", "space_group": "P4/mmm", "share_of_atoms": 0.333, "formation_energy_eV_per_atom": -0.075, "structure_is_by_analogy": true}, {"formula": "ScPd3", "space_group": "Pm-3m", "share_of_atoms": 0.167, "formation_energy_eV_per_atom": -0.867, "structure_is_from": "the Materials Project"}], "energy_above_that_mixture_meV_per_atom": 0}, "notes_on_the_results": {"notes": ["No lower state came from starting with parallel spins."]}, "run_times": {"relaxation_and_ground_state": ["The learned potential PET-MAD, first guess at the structure, which DFT may not use (8 atoms): 11 s on 4 vCPUs (AMD EPYC).", "r²SCAN single point, 5 runs (8 atoms): from 6 s (243 k-points, light settings) to 16 s (800 k-points) on 4 vCPUs (AMD EPYC), summing to 52 s.", "r²SCAN relaxation (8 atoms, 400 k-points, 6 steps): 21 s on 4 vCPUs (AMD EPYC).", "r²SCAN single point with band energies (8 atoms, 400 k-points, bands at 172 k-points): 22 s on 4 vCPUs (AMD EPYC).", "Together these used 7.1 vCPU-minutes."]}}